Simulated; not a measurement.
{"formula": "Ti3Ni2Pd2As4", "space_group": "Pm", "property": "orbital make-up of the electronic states", "method": {"name": "r²SCAN, with Löwdin's projections of the states", "program": "our DFT code", "known_error": "In our tests on 61 crystals, our DFT code and VASP agreed within 0.05 eV on a centre and 1 point on a share nine times in ten, but another choice of orbitals often changes a share by 10 to 60% of itself, and typically moves a centre by 0.1 eV, or by 0.3 for an early metal's d and 0.7 for a metal's p."}, "notes": ["Our DFT code projects the states on free atoms' orbitals, made orthogonal by Löwdin's method, and our own script averages over energy, so counts and shares are approximate.", "A shell's centre is the mean energy of the middle 80% of its filled states, over all its element's atoms, and its marks are the means around their 10% and 90% points. Its count includes its share of the bonds, so a formally empty shell has one too.", "Energies are from the Fermi level, and states are counted down to −12 eV, or −17 for Ti 3d, As 4s and As 4p. A shell may have gaps between its marks, so its centre is a mean and needn't be a level. Weight in a distant band can pull a mark far out, and the centre too.", "Densities of states are of both spins, and are converged to about 5%, except beside narrow peaks and in dips. Those at the Fermi level are averaged over about 0.1 eV, so beside a steep edge they take in its tail.", "The rest of the states lies in shells that aren't named, such as most elements' outer s, or in no orbital, as between the atoms. Most metals' empty p shells aren't projected on, so their neighbours' counts and shares take in part of that weight."], "values": {"filled_shells": {"Ti 3d": {"electrons_per_atom": 2.9, "centre_eV": -2.28, "lower_mark_eV": -6.2, "upper_mark_eV": -0.5}, "Ni 3d": {"electrons_per_atom": 8.9, "centre_eV": -2.32, "lower_mark_eV": -4.2, "upper_mark_eV": -1.0}, "Pd 4d": {"electrons_per_atom": 9.2, "centre_eV": -3.79, "lower_mark_eV": -5.7, "upper_mark_eV": -1.8}, "As 4s": {"electrons_per_atom": 1.6, "centre_eV": -12.19, "lower_mark_eV": -13.1, "upper_mark_eV": -7.9}, "As 4p": {"electrons_per_atom": 3.8, "centre_eV": -4.36, "lower_mark_eV": -6.5, "upper_mark_eV": -1.3}}, "states_at_the_fermi_level_per_eV_per_atom": 0.2, "mean_states_per_eV_per_atom_in_ranges_from_the_fermi_level": {"−1.5 to 0 eV": 0.66, "−0.3 to 0 eV": 0.2, "0 to 0.3 eV": 0.53, "0 to 1.5 eV": 0.79}, "shares_at_the_fermi_level_percent": {"Ti 3d": 58, "Ni 3d": 16, "As 4p": 13, "Pd 4d": 8, "As 4s": 1, "the rest": 4}, "states_at_the_fermi_level_per_eV_per_atom_of_its_element": {"Ti 3d": 0.43, "Ni 3d": 0.18, "Pd 4d": 0.094, "As 4s": 0.004, "As 4p": 0.073}}, "structure": {"cell": {"a": 6.232, "b": 3.731, "c": 7.355, "beta": 91.59}, "sites": [["Ti", "1a", 0, 0, 0], ["Ti", "1a", 0.4977, 0, 0.1327], ["Ti", "1b", 0.5713, 0.5, 0.4969], ["Ni", "1a", 0.8957, 0, 0.3703], ["Ni", "1b", 0.1753, 0.5, 0.2573], ["Pd", "1a", 0.3966, 0, 0.7464], ["Pd", "1b", 0.6859, 0.5, 0.8749], ["As", "1a", 0.277, 0, 0.4265], ["As", "1a", 0.825, 0, 0.6772], ["As", "1b", 0.2708, 0.5, 0.9498], ["As", "1b", 0.7931, 0.5, 0.2021]], "relaxed_in": "r²SCAN", "starting_structure": "a calculated one from the Open Quantum Materials Database"}, "ground_state": {"method": "r²SCAN", "program": "our DFT code", "energy_above_hull_meV_per_atom": 12, "magnetic_order": "none"}, "notes_on_the_results": {"notes": ["Within 1.5 eV of the Fermi level the density of states, per eV and atom and averaged over about 0.1 eV, is highest (1.09) at the upper end of that range. Within 1.5 eV of the Fermi level it is lowest (0.19) at −0.05 eV.", "The remaining notes are on the crystal's structure and ground state.", "The crystal lies 12 meV per atom above another structure of this formula, one from OQMD in space group Pm too but with its atoms arranged differently."]}, "run_times": {"this_property": ["Our DFT code, r²SCAN single point with density of states (11 atoms, 300 k-points, 1,782-point k-mesh for the density of states): 3.0 min on 16 vCPUs (Intel Xeon)."]}}